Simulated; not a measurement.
{"formula": "YMg6Cu6", "space_group": "Immm", "property": "Bader charges", "method": {"name": "r²SCAN, with Bader's analysis of an all-electron density by linearised augmented plane waves (LAPW), on the structure that was relaxed by PAW", "program": "The DFT code, after a first analysis in the DFT code", "known_error": "LAPW is used since a first analysis by PAW showed a very flat density between the atoms. There a small change of the density can create, remove or multiply the electrons outside the atoms, and the DFT code warns that even a small error or strain can change an atom's charge by over 1 e. We give no figure for LAPW's own error, and these values are for one functional, one volume and one k-mesh, and for its default basis. A larger basis can still change or remove a faint maximum."}, "notes": ["Sites are numbered by element in the order of the structure's list, and are given only where an element's atoms differ by 0.05 e or more.", "A Bader charge is not an oxidation state: in a salt it's usually smaller, and in an alloy it also counts how the atoms share the space.", "Our own script averages the atoms' charges, and gives any maximum of the density on a bond between two like atoms of a non-metal or metalloid to those atoms.", "Electrons between the atoms, as in an electride, count as an atom's unless the density has a maximum there."], "structure": {"cell": {"a": 5.152, "b": 9.081, "c": 9.175}, "sites": [["Y", "2a", 0, 0, 0], ["Mg", "4g", 0, 0.3385, 0], ["Mg", "4i", 0, 0, 0.3473], ["Mg", "4j", 0.5, 0, 0.1908], ["Cu", "4h", 0, 0.2729, 0.5], ["Cu", "8k", 0.25, 0.25, 0.25]], "relaxed_in": "r²SCAN", "starting_structure": "a calculated one from the Alexandria database"}, "values": {"mean_charges_e": {"Y": 1.43, "Mg": 1.4, "Cu": -1.63}, "charges_of_unlike_sites_e": {"Mg1": 1.35, "Mg2": 1.41, "Mg3": 1.44, "Cu1": -1.57, "Cu2": -1.65}, "mean_basin_volumes_Å3": {"Y": 18.0, "Mg": 7.3, "Cu": 25.3}, "electrons_outside_the_atoms_per_formula_unit": 0.09}, "ground_state": {"method": "r²SCAN", "program": "dft", "energy_above_hull_meV_per_atom": 53, "magnetic_order": "none"}, "notes_on_the_results": {"notes": ["The density has maxima away from the nuclei, whose 0.09 electrons per formula unit belong to no atom.", "The cell's one such maximum is faint: on the way to a nearby nucleus the density falls by only 0.031%. The charges of a formula unit's atoms add up to the electrons outside the atoms, and so depend on it too.", "A run by PAW on the same build, with a cutoff of 700 eV, has 0.08 electrons per formula unit outside the atoms, and the same charges within 0.01 e."]}, "run_times": {"this_property": ["r²SCAN single point with Bader charges (13 atoms, 500 k-points): 22 s on 16 vCPUs (Intel Xeon).", "r²SCAN all-electron LAPW single point with Bader charges (13 atoms, 500 k-points): 4.6 min on 4 vCPUs (Intel Xeon).", "r²SCAN single point with Bader charges (13 atoms, 500 k-points, 700 eV cutoff): 3.3 min on 4 vCPUs (Intel Xeon).", "Together these used 38 vCPU-minutes."]}}